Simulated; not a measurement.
{"formula": "NiSb2O4", "space_group": "P4_2/mbc", "property": "infrared spectrum", "method": {"name": "r²SCAN+U (U = 2.4 eV on Ni), from the harmonic vibrations at Γ and the Born charges, with those charges from Berry phases, and with the electronic permittivity in HSE06", "program": "dft", "known_error": "In our tests of r²SCAN on 200 measured infrared and Raman lines of 41 crystals, half of the frequencies were within 1.6% and nine in ten within 7%, soft ones worst, but no intensity was compared with a measurement; none of those tests was on a magnet."}, "notes": ["By symmetry, the optical modes are 5A1g + 7B1g + 5B2g + 9Eg, seen in Raman spectra alone; 4A2u + 12Eu, seen in infrared spectra alone; and 3A1u + 7A2g + 5B1u + 3B2u, seen in neither.", "Only a few kinds of bond are examined in naming a mode's motion, so it may also stretch others.", "The lines are at their harmonic, transverse frequencies. Stability away from Γ wasn't calculated. Intensities are areas, averaged over directions and for a mole of the formula as it's written. A relative one has the largest as 100, and is null where symmetry forbids the line. Brackets give the direction of the field that is absorbed. Only the main shares of the kinetic energy are given.", "The values leave out spin–orbit coupling.", "The remaining notes are on the crystal's structure and ground state.", "In our tests on oxides of divalent Mn or Ni, the gap in r²SCAN with a U was mostly too narrow, by up to 1.8 eV.", "r²SCAN+U can choose the wrong magnetic order, or give one to a crystal that really has none."], "caution": "Some of these results are doubtful; see the notes after them.", "values": {"infrared_active_lines": 16, "strongest_line_cm-1": 577, "its_intensity_km_per_mol": 1371, "total_intensity_km_per_mol": 4845, "highest_polar_longitudinal_frequency_cm-1": 720, "lines": [{"frequency_cm-1": 53, "symmetry": "Eg", "relative_intensity": null, "raman_active": true, "kinetic_energy": "Sb 87%"}, {"frequency_cm-1": 58, "symmetry": "B1u", "relative_intensity": null, "raman_active": false, "kinetic_energy": "Sb 74%, O 19%"}, {"frequency_cm-1": 65, "symmetry": "B1g", "relative_intensity": null, "raman_active": true, "kinetic_energy": "Sb 79%, O 21%"}, {"frequency_cm-1": 85, "symmetry": "A2g", "relative_intensity": null, "raman_active": false, "kinetic_energy": "Sb 83%"}, {"frequency_cm-1": 95, "symmetry": "Eu (⊥ c)", "relative_intensity": 2, "raman_active": false, "kinetic_energy": "Sb 80%"}, {"frequency_cm-1": 99, "symmetry": "Eu (⊥ c)", "relative_intensity": 0, "raman_active": false, "kinetic_energy": "Sb 73%"}, {"frequency_cm-1": 100, "symmetry": "A2u (∥ c)", "relative_intensity": 4, "raman_active": false, "kinetic_energy": "O 48%, Ni 28%, Sb 23%"}, {"frequency_cm-1": 107, "symmetry": "A2g", "relative_intensity": null, "raman_active": false, "kinetic_energy": "Sb 82%, O 17%"}, {"frequency_cm-1": 114, "symmetry": "A1g", "relative_intensity": null, "raman_active": true, "kinetic_energy": "Sb 89%"}, {"frequency_cm-1": 123, "symmetry": "B1u", "relative_intensity": null, "raman_active": false, "kinetic_energy": "O 49%, Ni 32%, Sb 19%"}, {"frequency_cm-1": 126, "symmetry": "B1g", "relative_intensity": null, "raman_active": true, "kinetic_energy": "Sb 94%"}, {"frequency_cm-1": 126, "symmetry": "Eg", "relative_intensity": null, "raman_active": true, "kinetic_energy": "O 71%, Sb 16%"}, {"frequency_cm-1": 134, "symmetry": "B2g", "relative_intensity": null, "raman_active": true, "kinetic_energy": "Sb 87%"}, {"frequency_cm-1": 148, "symmetry": "Eu (⊥ c)", "relative_intensity": 0, "raman_active": false, "kinetic_energy": "Sb 71%, O 24%"}, {"frequency_cm-1": 148, "symmetry": "B1u", "relative_intensity": null, "raman_active": false, "kinetic_energy": "O 63%, Ni 36%"}, {"frequency_cm-1": 153, "symmetry": "Eg", "relative_intensity": null, "raman_active": true, "kinetic_energy": "Sb 40%, Ni 33%, O 27%"}, {"frequency_cm-1": 168, "symmetry": "Eu (⊥ c)", "relative_intensity": 0, "raman_active": false, "kinetic_energy": "O 44%, Ni 39%, Sb 17%"}, {"frequency_cm-1": 175, "symmetry": "A1g", "relative_intensity": null, "raman_active": true, "kinetic_energy": "Sb 75%, O 25%"}, {"frequency_cm-1": 183, "symmetry": "B2g", "relative_intensity": null, "raman_active": true, "kinetic_energy": "Sb 85%, O 15%"}, {"frequency_cm-1": 183, "symmetry": "A2u (∥ c)", "relative_intensity": 0, "raman_active": false, "kinetic_energy": "O 66%, Ni 30%"}, {"frequency_cm-1": 185, "symmetry": "A1u", "relative_intensity": null, "raman_active": false, "kinetic_energy": "Sb 87%"}, {"frequency_cm-1": 199, "symmetry": "B2u", "relative_intensity": null, "raman_active": false, "kinetic_energy": "Sb 93%"}, {"frequency_cm-1": 199, "symmetry": "A2g", "relative_intensity": null, "raman_active": false, "kinetic_energy": "O 77%, Ni 18%"}, {"frequency_cm-1": 211, "symmetry": "Eg", "relative_intensity": null, "raman_active": true, "kinetic_energy": "Ni 85%"}, {"frequency_cm-1": 237, "symmetry": "Eu (⊥ c)", "relative_intensity": 0, "raman_active": false, "kinetic_energy": "Ni 57%, Sb 35%"}, {"frequency_cm-1": 237, "symmetry": "Eg", "relative_intensity": null, "raman_active": true, "kinetic_energy": "Ni 59%, Sb 39%"}, {"frequency_cm-1": 242, "symmetry": "B1g", "relative_intensity": null, "raman_active": true, "kinetic_energy": "Ni 56%, O 42%"}, {"frequency_cm-1": 253, "symmetry": "B1g", "relative_intensity": null, "raman_active": true, "kinetic_energy": "O 91%"}, {"frequency_cm-1": 269, "symmetry": "Eu (⊥ c)", "relative_intensity": 0, "raman_active": false, "kinetic_energy": "O 74%, Ni 22%"}, {"frequency_cm-1": 302, "symmetry": "A2g", "relative_intensity": null, "raman_active": false, "kinetic_energy": "Ni 68%, O 24%"}, {"frequency_cm-1": 305, "symmetry": "A1g", "relative_intensity": null, "raman_active": true, "kinetic_energy": "O 79%, Sb 21%"}, {"frequency_cm-1": 325, "symmetry": "Eg", "relative_intensity": null, "raman_active": true, "kinetic_energy": "O 99%", "motion": "stretches Ni–O"}, {"frequency_cm-1": 336, "symmetry": "Eu (⊥ c)", "relative_intensity": 55, "raman_active": false, "kinetic_energy": "O 82%"}, {"frequency_cm-1": 344, "symmetry": "B1g", "relative_intensity": null, "raman_active": true, "kinetic_energy": "O 52%, Ni 39%", "motion": "stretches Ni–O"}, {"frequency_cm-1": 345, "symmetry": "Eu (⊥ c)", "relative_intensity": 0, "raman_active": false, "kinetic_energy": "O 54%, Ni 27%, Sb 19%", "motion": "stretches Ni–O"}, {"frequency_cm-1": 368, "symmetry": "B2g", "relative_intensity": null, "raman_active": true, "kinetic_energy": "O 86%"}, {"frequency_cm-1": 380, "symmetry": "A1u", "relative_intensity": null, "raman_active": false, "kinetic_energy": "O 89%", "motion": "stretches Ni–O"}, {"frequency_cm-1": 382, "symmetry": "A2u (∥ c)", "relative_intensity": 34, "raman_active": false, "kinetic_energy": "O 75%, Ni 25%", "motion": "stretches Ni–O"}, {"frequency_cm-1": 384, "symmetry": "B1u", "relative_intensity": null, "raman_active": false, "kinetic_energy": "O 75%, Ni 25%", "motion": "stretches Ni–O"}, {"frequency_cm-1": 390, "symmetry": "A2g", "relative_intensity": null, "raman_active": false, "kinetic_energy": "O 83%"}, {"frequency_cm-1": 411, "symmetry": "Eg", "relative_intensity": null, "raman_active": true, "kinetic_energy": "O 88%", "motion": "stretches Ni–O"}, {"frequency_cm-1": 447, "symmetry": "B2u", "relative_intensity": null, "raman_active": false, "kinetic_energy": "O 100%", "motion": "stretches Ni–O"}, {"frequency_cm-1": 473, "symmetry": "A1g", "relative_intensity": null, "raman_active": true, "kinetic_energy": "O 91%", "motion": "stretches Ni–O and Sb–O"}, {"frequency_cm-1": 486, "symmetry": "Eg", "relative_intensity": null, "raman_active": true, "kinetic_energy": "O 96%", "motion": "stretches Ni–O"}, {"frequency_cm-1": 491, "symmetry": "Eu (⊥ c)", "relative_intensity": 69, "raman_active": false, "kinetic_energy": "O 90%", "motion": "stretches Ni–O and Sb–O"}, {"frequency_cm-1": 493, "symmetry": "B2u", "relative_intensity": null, "raman_active": false, "kinetic_energy": "O 93%", "motion": "stretches Ni–O"}, {"frequency_cm-1": 527, "symmetry": "A1u", "relative_intensity": null, "raman_active": false, "kinetic_energy": "O 98%", "motion": "stretches Ni–O"}, {"frequency_cm-1": 532, "symmetry": "B2g", "relative_intensity": null, "raman_active": true, "kinetic_energy": "O 93%", "motion": "stretches Ni–O and Sb–O"}, {"frequency_cm-1": 574, "symmetry": "Eg", "relative_intensity": null, "raman_active": true, "kinetic_energy": "O 93%", "motion": "stretches Sb–O"}, {"frequency_cm-1": 575, "symmetry": "B1u", "relative_intensity": null, "raman_active": false, "kinetic_energy": "O 93%", "motion": "stretches Sb–O"}, {"frequency_cm-1": 577, "symmetry": "A2u (∥ c)", "relative_intensity": 100, "raman_active": false, "kinetic_energy": "O 93%", "motion": "stretches Sb–O"}, {"frequency_cm-1": 597, "symmetry": "A2g", "relative_intensity": null, "raman_active": false, "kinetic_energy": "O 92%", "motion": "stretches Sb–O"}, {"frequency_cm-1": 603, "symmetry": "Eu (⊥ c)", "relative_intensity": 2, "raman_active": false, "kinetic_energy": "O 93%", "motion": "stretches Sb–O"}, {"frequency_cm-1": 625, "symmetry": "B1g", "relative_intensity": null, "raman_active": true, "kinetic_energy": "O 95%", "motion": "stretches Sb–O"}, {"frequency_cm-1": 627, "symmetry": "Eu (⊥ c)", "relative_intensity": 79, "raman_active": false, "kinetic_energy": "O 92%", "motion": "stretches Sb–O"}, {"frequency_cm-1": 676, "symmetry": "A1g", "relative_intensity": null, "raman_active": true, "kinetic_energy": "O 95%", "motion": "stretches Sb–O and Ni–O"}, {"frequency_cm-1": 692, "symmetry": "B1g", "relative_intensity": null, "raman_active": true, "kinetic_energy": "O 94%", "motion": "stretches Sb–O"}, {"frequency_cm-1": 703, "symmetry": "Eu (⊥ c)", "relative_intensity": 7, "raman_active": false, "kinetic_energy": "O 94%", "motion": "stretches Sb–O"}, {"frequency_cm-1": 718, "symmetry": "B2g", "relative_intensity": null, "raman_active": true, "kinetic_energy": "O 92%", "motion": "stretches Sb–O"}, {"frequency_cm-1": 740, "symmetry": "A2g", "relative_intensity": null, "raman_active": false, "kinetic_energy": "O 94%", "motion": "stretches Sb–O"}]}, "structure": {"cell": {"a": 8.436, "c": 5.948}, "sites": [["Ni", "4d", 0, 0.5, 0.25], ["Sb", "8h", 0.1645, 0.1725, 0], ["O", "8g", 0.1767, 0.6767, 0.25], ["O", "8h", 0.1367, 0.4011, 0]], "relaxed_in": "r²SCAN+U (U = 2.4 eV on Ni)", "starting_structure": "a measured one from the Crystallography Open Database"}, "ground_state": {"method": "r²SCAN+U", "program": "dft", "energy_above_hull_meV_per_atom": 0, "magnetic_order": "antiferromagnetic"}, "notes_on_the_results": {"notes": ["The field's k-mesh was a little too coarse. So HSE06's response is corrected by half of the change that PBEsol+U shows from that mesh to a converged one, since HSE06's electronic permittivity changed by about that share in our tests. Uncorrected, the mean electronic permittivity is 4.52. In our tests HSE06's electronic permittivity was 5% below the measured one in MnO, and 7 to 25% below PBEsol+U's in four oxides.", "The Born charges, as means over directions and each element's atoms, are 2.18 for Ni, 3.21 for Sb and −2.15 for O. A line's dipole needn't follow from the mean Born charges, since their principal values run from 2.33 to 3.80 for Sb and from −3.57 to −1.00 for O."]}, "run_times": {"this_property": ["r²SCAN+U finite-difference Γ-point phonons with their ground state (28 atoms, 54 k-points, spin-polarised): 30 min on 16 vCPUs (AMD EPYC).", "r²SCAN+U single point with Berry-phase polarisation, 14 runs (28 atoms, 80 k-points, spin-polarised): 2.2 to 8.5 min each on 16 vCPUs (AMD EPYC), summing to 58 min.", "HSE06 single point (28 atoms, 3×3×3 k-mesh, spin-polarised): 71 s on 16 vCPUs (AMD EPYC).", "HSE06 DFPT permittivity and Born charges with their ground state (28 atoms, 3×3×3 k-mesh, spin-polarised): 52 min on 32 vCPUs (AMD EPYC).", "PBEsol+U single point (28 atoms, 24 k-points, spin-polarised): 25 s on 4 vCPUs (AMD EPYC).", "PBEsol+U single point (28 atoms, 175 k-points, spin-polarised): 28 s on 16 vCPUs (AMD EPYC).", "PBEsol+U single point with band energies, 2 runs (28 atoms, 175 k-points, spin-polarised): 37 s (bands at 43 k-points) and 55 s (bands at 80 k-points) on 16 vCPUs (AMD EPYC).", "PBEsol+U DFPT permittivity and Born charges with their ground state, 2 runs (28 atoms, spin-polarised): 4.9 min (3×3×3 k-mesh) and 9.5 min (54 k-points, 96-point k-mesh for the field's response in a reduced basis) on 16 vCPUs (AMD EPYC).", "Together these used 56 vCPU-hours."]}}